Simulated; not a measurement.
{"material": "Co(0001) on ZnGa₂O₄(001) (spinel structure)", "family": "metal films on oxides and halides", "design": {"metal": "Co(0001)", "substrate": "ZnGa2O4(001)"}, "interface": "Co(0001) on ZnGa₂O₄(001) (spinel structure)", "metal_structure": "hcp", "model": "A clean film on a clean face, at 0 K. It is strained to a common cell with at least six of its atoms to a layer, and never to a smaller one or a multiple of that, even where the two lattices match, so it usually meets the face at many different sites. The work of adhesion is the work to part them, or twice the metal's surface energy if that is less. The contact angle follows from it by the Young–Dupré equation.", "method": "r²SCAN+rVV10 with PAW at 450 eV, in the DFT code. The learned potential PET-MAD searched for the face's reconstruction and the film's placing, and DFT relaxed the lowest that it found, with the ceramic's lower half held and the film's outer layers rigid. There is no dipole correction. Each material's crystal and surface energy, and an insulator's band edges, were calculated once beforehand, and aren't among this design's timed runs.", "check_against_measurements": {"summary": "The work of adhesion was compared with published wetting, mostly read at second hand (Harding 1970, Ogino 1973, Li 1992, Gladkikh 2015, and others). Nearly all is of liquid drops, whose works were divided by 0.78, the median ratio of the liquids' measured tensions to the calculated surface energies. On 46 pairs, changes were 0.73 J/m² off, against 0.84 for predicting none, but changes of substrate alone were no better than predicting none, and Fe, Co and Ni on silica came out about 1 J/m² too low. So the least change is supported only for a change of metal. A single contact angle, fitted to all pairs, does better, at 0.60. Pairs that reacted in the laboratory were left out, though some are allowed here, such as Ti on MgO. The angle was not scored, and the height and the barrier are unchecked. Three pairs that were found later, on Y₂O₃ and BaTiO₃, were missed by 0.4 to 0.6 J/m², and leave those figures nearly as they are. Only 16 of the listed crystals were compared, so the rest are unchecked, as are films of Sb, Bi and compounds.", "properties": {"work of adhesion": {"bar": "missed, with an error in a change of 0.73 J/m² where at most 0.45 was allowed, and 73% of signs right where 80% were needed", "least_change_taken_as_resolved": "0.8 J/m²"}}, "failed": {"a work of adhesion's change between two substrates": "an error in a change of 0.68 J/m², against a bar of 0.45 and 0.60 for predicting no change"}}, "known_limit": "The work to part is the strained film's, while the metal's surface energy is the unstrained one. The contact angle, the cap on the work of adhesion and any interface energy therefore mix the two, and may be biased where the strain changes the film's area by over 5%, as it does in this cell. The size of that bias wasn't calculated.", "warnings": ["This face is polar, so half of its outermost plane was moved to the slab's other side. A real one may be compensated otherwise.", "The pair was screened for reactions by a potential with no spin, which can miss this metal's."], "caution": "Some of these results are doubtful; see the notes after them.", "work_of_adhesion_J_per_m2": 1.38, "work_to_part_J_per_m2": 1.38, "work_to_part_before_sides_relax_J_per_m2": 2.18, "work_to_part_by_PET_MAD_J_per_m2": 1.41, "given_back_as_sides_relax_J_per_m2": {"film": 0.39, "ceramic": 0.41}, "contact_angle_degrees": 117, "metal_surface_energy_J_per_m2": 2.55, "ceramic_surface_energy_mean_of_both_faces_J_per_m2": 1.59, "first_layer_above_highest_ceramic_atom_angstrom": 1.74, "first_layer_to_nearest_ceramic_atom": {"Co–Zn": {"least_angstrom": 2.33, "mean_angstrom": 3.47, "film_atoms": 28, "film_atoms_near_the_least": 6, "near_means_within_angstrom": 0.35}, "Co–O": {"least_angstrom": 1.93, "mean_angstrom": 2.74, "film_atoms": 28, "film_atoms_near_the_least": 8, "near_means_within_angstrom": 0.35}, "Co–Ga": {"least_angstrom": 2.73, "mean_angstrom": 3.14, "film_atoms": 28, "film_atoms_near_the_least": 17, "near_means_within_angstrom": 0.35}}, "in_the_top_angstrom_of_a_cell_of_the_bare_face": "1 Zn, 8 O and 4 Ga", "area_angstrom2": 138.0, "film_principal_strains": [-0.027, -0.037], "angle_as_laid_between_film_shortest_in_plane_bond_and_face_shortest_repeat_degrees": 0.0, "k_mesh": [3, 2, 1], "electron_barrier_with_HSE06_edges_eV": 1.14, "ceramic_HSE06_gap_on_its_mesh_eV": 4.47, "barrier_range_over_the_middle_atoms_eV": 0.68, "barrier_definition": "The bulk's HSE06 conduction edge, lined up on the electrostatic potential at the slab's middle atoms, less the slab's r²SCAN+rVV10 Fermi level. The range is the span of those atoms' line-ups. That span is between single sites of a thin, relaxed slab, and isn't the mean's error. In 173 test designs the innermost atoms alone moved the mean by at most about 0.25 eV.", "bulk_HSE06_and_r2SCAN_edges_seconds_on_16_CPUs": 36, "structure_relaxed_by_PET_MAD": {"cell_angstrom": [[5.874, 5.874, 0.0], [-11.747, 11.747, 0.0], [0.0, 0.0, 25.973]], "elements": ["Zn", "Zn", "O", "O", "O", "O", "O", "O", "O", "O", "Ga", "Ga", "Ga", "Ga", "Ga", "Ga", "Ga", "Ga", "O", "O", "O", "O", "O", "O", "O", "O", "Zn", "Zn", "Zn", "Zn", "O", "O", "O", "O", "O", "O", "O", "O", "Ga", "Ga", "Ga", "Ga", "Ga", "Ga", "Ga", "Ga", "O", "O", "O", "O", "O", "O", "O", "O", "Zn", "Zn", "Zn", "Zn", "O", "O", "O", "O", "O", "O", "O", "O", "Ga", "Ga", "Ga", "Ga", "Ga", "Ga", "Ga", "Ga", "O", "O", "O", "O", "O", "O", "O", "O", "Zn", "Zn", "Zn", "Zn", "O", "O", "O", "O", "O", "O", "O", "O", "Ga", "Ga", "Ga", "Ga", "Ga", "Ga", "Ga", "Ga", "O", "O", "O", "O", "O", "O", "O", "O", "Zn", "Zn", "Co", "Co", "Co", "Co", "Co", "Co", "Co", "Co", "Co", "Co", "Co", "Co", "Co", "Co", "Co", "Co", "Co", "Co", "Co", "Co", "Co", "Co", "Co", "Co", "Co", "Co", "Co", "Co", "Co", "Co", "Co", "Co", "Co", "Co", "Co", "Co", "Co", "Co", "Co", "Co", "Co", "Co", "Co", "Co", "Co", "Co", "Co", "Co", "Co", "Co", "Co", "Co", "Co", "Co", "Co", "Co", "Co", "Co", "Co", "Co", "Co", "Co", "Co", "Co", "Co", "Co", "Co", "Co", "Co", "Co", "Co", "Co", "Co", "Co", "Co", "Co", "Co", "Co", "Co", "Co", "Co", "Co", "Co", "Co", "Co", "Co", "Co", "Co", "Co", "Co", "Co", "Co", "Co", "Co", "Co", "Co", "Co", "Co", "Co", "Co", "Co", "Co", "Co", "Co", "Co", "Co", "Co", "Co", "Co", "Co", "Co", "Co"], "positions_angstrom": [[2.903, 7.26, 5.5], [-2.971, 13.133, 5.5], [-0.075, 11.529, 5.812], [-5.949, 17.402, 5.812], [0.06, 5.662, 5.837], [-5.813, 11.536, 5.837], [0.049, 8.982, 5.816], [-5.825, 14.856, 5.816], [-0.064, 3.116, 5.792], [-5.938, 8.99, 5.792], [-7.298, 16.054, 5.978], [-1.425, 10.181, 5.978], [-1.386, 4.456, 6.042], [-7.26, 10.33, 6.042], [1.412, 4.307, 5.982], [-4.461, 10.18, 5.982], [1.374, 10.328, 6.044], [-4.499, 16.202, 6.044], [2.925, 5.505, 5.52], [-2.948, 11.378, 5.52], [-2.939, 5.584, 6.001], [-8.812, 11.458, 6.001], [2.936, 3.104, 6.032], [-2.938, 8.978, 6.032], [-2.947, 3.091, 5.965], [-8.821, 8.965, 5.965], [-0.017, 7.323, 6.826], [-5.89, 13.197, 6.826], [-0.024, 1.449, 6.78], [-5.898, 7.323, 6.78], [1.624, 4.416, 7.949], [-4.25, 10.29, 7.949], [-4.261, 4.379, 7.982], [-10.135, 10.252, 7.982], [4.241, 4.427, 7.955], [-1.633, 10.301, 7.955], [-1.622, 4.367, 7.987], [-7.496, 10.241, 7.987], [-8.805, 14.648, 7.93], [-2.932, 8.774, 7.93], [2.927, 8.798, 8.084], [-2.947, 14.672, 8.084], [-2.933, 5.865, 7.937], [-8.807, 11.738, 7.937], [2.926, 5.813, 8.22], [-2.947, 11.686, 8.22], [-1.61, 7.318, 8.068], [-7.484, 13.192, 8.068], [4.234, 7.297, 8.084], [-1.64, 13.171, 8.084], [-4.289, 7.318, 7.998], [-10.163, 13.192, 7.998], [1.628, 7.296, 8.074], [-4.246, 13.17, 8.074], [-0.0, 10.279, 9.057], [-5.874, 16.152, 9.057], [-0.0, 4.405, 9.057], [-5.874, 10.279, 9.057], [-2.954, 8.669, 9.935], [-8.818, 14.555, 9.969], [2.92, 8.653, 10.076], [-2.955, 14.517, 10.074], [-2.96, 5.989, 9.973], [-8.828, 11.873, 9.951], [2.928, 6.002, 10.139], [-2.947, 11.897, 10.135], [1.419, 1.455, 9.948], [-4.448, 7.343, 9.945], [1.463, 7.347, 10.158], [-4.415, 13.207, 10.134], [-1.453, 7.332, 9.991], [-7.334, 13.193, 9.991], [4.386, 7.341, 10.151], [-1.484, 13.234, 10.127], [0.048, 8.691, 10.248], [-5.825, 14.545, 10.179], [-0.056, 2.798, 10.189], [-5.96, 8.697, 10.231], [0.042, 5.999, 10.208], [-5.804, 11.854, 10.248], [-0.078, 0.107, 10.248], [-5.954, 6.008, 10.167], [2.956, 4.346, 11.238], [-2.951, 10.203, 11.155], [-2.967, 4.422, 11.192], [-8.815, 10.311, 11.141], [-1.334, 7.327, 11.91], [-7.17, 13.221, 11.902], [-1.327, 1.491, 12.229], [-7.167, 7.315, 12.288], [1.308, 1.473, 11.884], [-4.595, 7.329, 11.869], [1.305, 7.31, 12.238], [-4.596, 13.233, 12.304], [-0.021, 5.845, 12.193], [-5.854, 11.73, 12.257], [5.877, 5.868, 12.257], [-0.032, 11.717, 12.115], [-0.012, 8.806, 12.267], [-5.843, 14.707, 12.136], [0.002, 2.949, 12.18], [-5.912, 8.811, 12.244], [1.303, 4.405, 12.343], [-4.517, 10.183, 12.346], [1.301, 10.331, 12.422], [-4.529, 16.162, 12.32], [-1.349, 10.254, 12.29], [-7.174, 16.089, 12.444], [-1.325, 4.383, 12.331], [-7.257, 10.358, 12.362], [-2.984, 7.25, 12.79], [-8.807, 13.325, 12.776], [7.604, 12.949, 14.175], [4.672, 9.99, 14.315], [2.413, 9.323, 14.542], [5.951, 14.584, 14.705], [5.324, 12.302, 14.625], [3.065, 11.655, 14.695], [0.805, 10.977, 14.376], [4.288, 16.23, 14.238], [3.665, 14.012, 14.762], [1.332, 13.318, 14.636], [-0.993, 12.727, 14.305], [2.613, 17.925, 14.564], [1.918, 15.658, 14.22], [-0.309, 14.984, 14.697], [-2.626, 14.38, 14.579], [0.961, 19.561, 14.335], [0.302, 17.289, 14.696], [-1.944, 16.621, 14.254], [-4.322, 16.05, 14.288], [-0.826, 21.316, 14.408], [-1.384, 18.94, 14.609], [-3.713, 18.304, 14.738], [-5.98, 17.745, 14.689], [-2.441, 22.987, 14.562], [-3.071, 20.649, 14.701], [-5.342, 20.001, 14.623], [4.104, 7.603, 14.159], [7.04, 10.553, 14.325], [2.739, 7.938, 16.323], [5.674, 10.885, 16.411], [3.379, 10.235, 16.5], [1.087, 9.653, 16.536], [6.325, 13.2, 16.524], [3.998, 12.58, 16.575], [1.667, 11.939, 16.504], [-0.616, 11.325, 16.294], [4.647, 14.934, 16.577], [2.289, 14.276, 16.53], [-0.02, 13.606, 16.501], [-2.291, 12.984, 16.48], [2.959, 16.541, 16.36], [0.661, 15.936, 16.556], [-1.695, 15.311, 16.516], [-3.992, 14.673, 16.403], [1.287, 18.262, 16.517], [-1.06, 17.606, 16.496], [-3.339, 16.926, 16.459], [-5.643, 16.335, 16.47], [-0.38, 19.95, 16.404], [-2.704, 19.302, 16.552], [-5.045, 18.667, 16.588], [-7.367, 18.047, 16.51], [-2.077, 21.629, 16.529], [-4.421, 20.998, 16.527], [5.008, 8.596, 16.394], [7.957, 11.543, 16.379], [7.634, 12.865, 18.47], [4.697, 9.929, 18.47], [2.39, 9.299, 18.47], [5.956, 14.544, 18.47], [5.327, 12.236, 18.47], [3.019, 11.607, 18.47], [0.712, 10.977, 18.47], [4.278, 16.222, 18.47], [3.648, 13.914, 18.47], [1.341, 13.285, 18.47], [-0.966, 12.656, 18.47], [2.6, 17.9, 18.47], [1.97, 15.592, 18.47], [-0.337, 14.963, 18.47], [-2.645, 14.334, 18.47], [0.922, 19.578, 18.47], [0.292, 17.271, 18.47], [-2.015, 16.641, 18.47], [-4.323, 16.012, 18.47], [-0.757, 21.256, 18.47], [-1.386, 18.949, 18.47], [-3.694, 18.319, 18.47], [-6.001, 17.69, 18.47], [-2.435, 22.934, 18.47], [-3.064, 20.627, 18.47], [-5.372, 19.998, 18.47], [4.068, 7.621, 18.47], [7.005, 10.558, 18.47], [2.74, 7.971, 20.473], [5.676, 10.908, 20.473], [3.369, 10.278, 20.473], [1.061, 9.649, 20.473], [6.306, 13.215, 20.473], [3.998, 12.586, 20.473], [1.691, 11.956, 20.473], [-0.617, 11.327, 20.473], [4.628, 14.893, 20.473], [2.32, 14.264, 20.473], [0.012, 13.634, 20.473], [-2.295, 13.005, 20.473], [2.949, 16.571, 20.473], [0.642, 15.942, 20.473], [-1.666, 15.313, 20.473], [-3.973, 14.683, 20.473], [1.271, 18.25, 20.473], [-1.036, 17.62, 20.473], [-3.344, 16.991, 20.473], [-5.651, 16.362, 20.473], [-0.407, 19.928, 20.473], [-2.714, 19.298, 20.473], [-5.022, 18.669, 20.473], [-7.33, 18.04, 20.473], [-2.085, 21.606, 20.473], [-4.393, 20.977, 20.473], [5.047, 8.6, 20.473], [7.984, 11.537, 20.473]]}, "structure_relaxed_by_DFT": {"cell_angstrom": [[5.874, 5.874, 0.0], [-11.747, 11.747, 0.0], [0.0, 0.0, 25.973]], "elements": ["Zn", "Zn", "O", "O", "O", "O", "O", "O", "O", "O", "Ga", "Ga", "Ga", "Ga", "Ga", "Ga", "Ga", "Ga", "O", "O", "O", "O", "O", "O", "O", "O", "Zn", "Zn", "Zn", "Zn", "O", "O", "O", "O", "O", "O", "O", "O", "Ga", "Ga", "Ga", "Ga", "Ga", "Ga", "Ga", "Ga", "O", "O", "O", "O", "O", "O", "O", "O", "Zn", "Zn", "Zn", "Zn", "O", "O", "O", "O", "O", "O", "O", "O", "Ga", "Ga", "Ga", "Ga", "Ga", "Ga", "Ga", "Ga", "O", "O", "O", "O", "O", "O", "O", "O", "Zn", "Zn", "Zn", "Zn", "O", "O", "O", "O", "O", "O", "O", "O", "Ga", "Ga", "Ga", "Ga", "Ga", "Ga", "Ga", "Ga", "O", "O", "O", "O", "O", "O", "O", "O", "Zn", "Zn", "Co", "Co", "Co", "Co", "Co", "Co", "Co", "Co", "Co", "Co", "Co", "Co", "Co", "Co", "Co", "Co", "Co", "Co", "Co", "Co", "Co", "Co", "Co", "Co", "Co", "Co", "Co", "Co", "Co", "Co", "Co", "Co", "Co", "Co", "Co", "Co", "Co", "Co", "Co", "Co", "Co", "Co", "Co", "Co", "Co", "Co", "Co", "Co", "Co", "Co", "Co", "Co", "Co", "Co", "Co", "Co", "Co", "Co", "Co", "Co", "Co", "Co", "Co", "Co", "Co", "Co", "Co", "Co", "Co", "Co", "Co", "Co", "Co", "Co", "Co", "Co", "Co", "Co", "Co", "Co", "Co", "Co", "Co", "Co", "Co", "Co", "Co", "Co", "Co", "Co", "Co", "Co", "Co", "Co", "Co", "Co", "Co", "Co", "Co", "Co", "Co", "Co", "Co", "Co", "Co", "Co", "Co", "Co", "Co", "Co", "Co", "Co"], "positions_angstrom": [[2.903, 7.26, 5.5], [-2.971, 13.133, 5.5], [-0.075, 11.529, 5.812], [-5.949, 17.402, 5.812], [0.06, 5.662, 5.837], [-5.813, 11.536, 5.837], [0.049, 8.982, 5.816], [-5.825, 14.856, 5.816], [-0.064, 3.116, 5.792], [-5.938, 8.99, 5.792], [-7.298, 16.054, 5.978], [-1.425, 10.181, 5.978], [-1.386, 4.456, 6.042], [-7.26, 10.33, 6.042], [1.412, 4.307, 5.982], [-4.461, 10.18, 5.982], [1.374, 10.328, 6.044], [-4.499, 16.202, 6.044], [2.925, 5.505, 5.52], [-2.948, 11.378, 5.52], [-2.939, 5.584, 6.001], [-8.812, 11.458, 6.001], [2.936, 3.104, 6.032], [-2.938, 8.978, 6.032], [-2.947, 3.091, 5.965], [-8.821, 8.965, 5.965], [-0.017, 7.323, 6.826], [-5.89, 13.197, 6.826], [-0.024, 1.449, 6.78], [-5.898, 7.323, 6.78], [1.624, 4.416, 7.949], [-4.25, 10.29, 7.949], [-4.261, 4.379, 7.982], [-10.135, 10.252, 7.982], [4.241, 4.427, 7.955], [-1.633, 10.301, 7.955], [-1.622, 4.367, 7.987], [-7.496, 10.241, 7.987], [-8.805, 14.648, 7.93], [-2.932, 8.774, 7.93], [2.927, 8.798, 8.084], [-2.947, 14.672, 8.084], [-2.933, 5.865, 7.937], [-8.807, 11.738, 7.937], [2.926, 5.813, 8.22], [-2.947, 11.686, 8.22], [-1.61, 7.318, 8.068], [-7.484, 13.192, 8.068], [4.234, 7.297, 8.084], [-1.64, 13.171, 8.084], [-4.289, 7.318, 7.998], [-10.163, 13.192, 7.998], [1.628, 7.296, 8.074], [-4.246, 13.17, 8.074], [0.0, 10.279, 9.057], [-5.874, 16.152, 9.057], [0.0, 4.405, 9.057], [-5.874, 10.279, 9.057], [-2.954, 8.669, 9.946], [-8.832, 14.541, 9.953], [2.922, 8.654, 10.056], [-2.952, 14.52, 10.053], [-2.949, 5.988, 9.965], [-8.83, 11.865, 9.955], [2.927, 6.005, 10.117], [-2.96, 11.88, 10.122], [1.441, 1.449, 9.969], [-4.436, 7.328, 9.962], [1.46, 7.343, 10.148], [-4.416, 13.212, 10.174], [-1.475, 7.332, 10.015], [-7.343, 13.194, 10.006], [4.394, 7.341, 10.125], [-1.484, 13.22, 10.159], [0.017, 8.666, 10.192], [-5.856, 14.534, 10.155], [-0.032, 2.79, 10.159], [-5.91, 8.682, 10.169], [0.021, 6.001, 10.181], [-5.844, 11.859, 10.208], [-0.042, 0.125, 10.186], [-5.92, 6.006, 10.146], [2.957, 4.342, 11.219], [-3.007, 10.213, 11.185], [-2.976, 4.418, 11.203], [-8.816, 10.289, 11.143], [-1.338, 7.327, 11.971], [-7.232, 13.208, 11.939], [-1.304, 1.468, 12.13], [-7.136, 7.339, 12.152], [1.301, 1.453, 11.948], [-4.547, 7.328, 11.913], [1.276, 7.319, 12.164], [-4.644, 13.222, 12.206], [-0.039, 5.821, 12.142], [-5.871, 11.721, 12.197], [5.868, 5.81, 12.174], [-0.023, 11.732, 12.112], [-0.01, 8.833, 12.183], [-5.895, 14.695, 12.131], [0.021, 2.965, 12.123], [-5.899, 8.814, 12.149], [1.306, 4.395, 12.304], [-4.58, 10.21, 12.379], [1.255, 10.31, 12.316], [-4.537, 16.132, 12.309], [-1.357, 10.261, 12.262], [-7.158, 16.106, 12.292], [-1.32, 4.381, 12.305], [-7.222, 10.308, 12.327], [-2.972, 7.296, 12.934], [-8.832, 13.202, 12.927], [7.568, 12.866, 14.092], [4.705, 9.829, 14.462], [2.504, 9.098, 14.82], [5.994, 14.476, 14.921], [5.393, 12.17, 14.86], [3.096, 11.524, 14.906], [0.846, 10.822, 14.575], [4.333, 16.06, 14.234], [3.692, 13.901, 15.0], [1.346, 13.174, 14.831], [-0.958, 12.568, 14.671], [2.65, 17.779, 14.804], [1.942, 15.489, 14.457], [-0.335, 14.853, 14.918], [-2.654, 14.276, 14.819], [0.937, 19.421, 14.542], [0.295, 17.142, 14.882], [-1.951, 16.509, 14.267], [-4.351, 15.971, 14.343], [-0.806, 21.217, 14.767], [-1.373, 18.83, 14.796], [-3.714, 18.149, 14.951], [-6.009, 17.658, 14.902], [-2.461, 22.981, 14.821], [-3.065, 20.551, 14.927], [-5.383, 19.886, 14.814], [4.111, 7.452, 13.997], [7.057, 10.45, 14.432], [2.718, 7.744, 16.655], [5.646, 10.706, 16.667], [3.392, 10.112, 16.769], [1.101, 9.531, 16.801], [6.314, 13.069, 16.808], [4.006, 12.444, 16.868], [1.676, 11.8, 16.779], [-0.61, 11.153, 16.545], [4.646, 14.792, 16.856], [2.287, 14.12, 16.8], [-0.019, 13.458, 16.794], [-2.294, 12.852, 16.769], [2.958, 16.38, 16.634], [0.676, 15.795, 16.809], [-1.685, 15.192, 16.784], [-4.018, 14.542, 16.653], [1.274, 18.128, 16.766], [-1.075, 17.456, 16.729], [-3.348, 16.799, 16.733], [-5.638, 16.214, 16.734], [-0.408, 19.793, 16.724], [-2.711, 19.162, 16.836], [-5.034, 18.536, 16.881], [-7.359, 17.9, 16.818], [-2.088, 21.49, 16.816], [-4.435, 20.849, 16.781], [4.976, 8.421, 16.636], [7.901, 11.379, 16.657], [7.628, 12.723, 18.851], [4.691, 9.786, 18.851], [2.384, 9.157, 18.851], [5.95, 14.401, 18.851], [5.321, 12.093, 18.851], [3.013, 11.464, 18.851], [0.706, 10.835, 18.851], [4.272, 16.079, 18.851], [3.642, 13.772, 18.851], [1.335, 13.142, 18.851], [-0.972, 12.513, 18.851], [2.594, 17.757, 18.851], [1.964, 15.45, 18.851], [-0.343, 14.82, 18.851], [-2.651, 14.191, 18.851], [0.915, 19.436, 18.851], [0.286, 17.128, 18.851], [-2.021, 16.499, 18.851], [-4.329, 15.869, 18.851], [-0.763, 21.114, 18.851], [-1.392, 18.806, 18.851], [-3.7, 18.177, 18.851], [-6.007, 17.548, 18.851], [-2.441, 22.792, 18.851], [-3.07, 20.484, 18.851], [-5.378, 19.855, 18.851], [4.062, 7.478, 18.851], [6.999, 10.415, 18.851], [2.734, 7.828, 20.854], [5.67, 10.765, 20.854], [3.363, 10.136, 20.854], [1.055, 9.506, 20.854], [6.3, 13.072, 20.854], [3.992, 12.443, 20.854], [1.685, 11.814, 20.854], [-0.623, 11.184, 20.854], [4.621, 14.751, 20.854], [2.314, 14.121, 20.854], [0.006, 13.492, 20.854], [-2.301, 12.863, 20.854], [2.943, 16.429, 20.854], [0.636, 15.799, 20.854], [-1.672, 15.17, 20.854], [-3.979, 14.541, 20.854], [1.265, 18.107, 20.854], [-1.042, 17.478, 20.854], [-3.35, 16.848, 20.854], [-5.657, 16.219, 20.854], [-0.413, 19.785, 20.854], [-2.721, 19.156, 20.854], [-5.028, 18.526, 20.854], [-7.336, 17.897, 20.854], [-2.091, 21.463, 20.854], [-4.399, 20.834, 20.854], [5.041, 8.457, 20.854], [7.978, 11.394, 20.854]]}, "notes_on_the_results": {"warnings": ["The ceramic's top, from which the height is taken, is at its highest Zn, and 0.32 Å above the bare face's. Of the atoms in its outer 1 Å, 2 of 2 Zn have risen by 0.32 Å, 2 of 8 Ga have risen by 0.12 to 0.13 Å and 4 of 16 O have sunk by 0.17 to 0.68 Å. The rest have kept their heights within 0.1 Å."]}, "run_times": ["search of a film's placings with PET-MAD (224 atoms): 506 s on 16 vCPUs (AMD EPYC).", "r²SCAN+rVV10 relaxation of a slab, 4 runs (112 to 224 atoms): 212 to 5,318 s each on 60 vCPUs (AMD EPYC, Intel Xeon).", "r²SCAN+rVV10 relaxation of a slab, 2 runs (112 atoms): 115 to 566 s each on 16 vCPUs (AMD EPYC).", "r²SCAN+rVV10 levels of a slab (224 atoms): 420 s on 60 vCPUs (AMD EPYC)."]}